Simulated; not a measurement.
{"formula": "TaW3", "space_group": "P4/mmm", "property": "plasma frequency and Fermi velocity", "method": {"name": "r²SCAN", "program": "The DFT code and BoltzTraP2 26.3.1", "known_error": "In our tests on 28 metals, its plasma frequencies missed the measured ones by 13% in the median and were mostly too high, most of all in the magnets Fe and FeSn, at 1.7 and 2.6 times the measured."}, "notes": ["BoltzTraP2 interpolated the bands from 696 irreducible k-points. The sums over the Fermi surface are at 300 K, without spin–orbit coupling. The plasma frequency is Drude's, unscreened. All electrons are taken to have one mean free path λ, which isn't calculated. Correlations that make electrons heavier are left out."], "structure": {"cell": {"a": 4.518, "c": 3.197}, "sites": [["Ta", "1a", 0, 0, 0], ["W", "1c", 0.5, 0.5, 0], ["W", "2e", 0, 0.5, 0.5]], "relaxed_in": "r²SCAN", "starting_structure": "a calculated one from the Alexandria database"}, "values": {"plasma_frequency_eV": 6.64, "rms_fermi_velocity_1e5_m_per_s": 9.1, "resistivity_times_mean_free_path_1e-16_ohm_m2": 11.1, "lowest_plasma_frequency_eV": 6.54, "highest_plasma_frequency_eV": 6.81, "resistivity_times_mean_free_path_along_best_axis_1e-16_ohm_m2": 10.6, "resistivity_times_mean_free_path_along_worst_axis_1e-16_ohm_m2": 11.4}, "ground_state": {"method": "r²SCAN", "program": "dft", "energy_above_hull_meV_per_atom": 8, "magnetic_order": "none"}, "notes_on_the_results": {"notes": ["The plasma frequency is 6.54 eV in the ab plane and 6.81 along c, with a root mean square of 6.64.", "The resistivity times λ is 11.4 × 10⁻¹⁶ Ω m² in the ab plane and 10.6 along c, with a harmonic mean of 11.1."]}, "run_times": {"this_property": ["r²SCAN single point with band energies, 5 runs (4 atoms, 648 k-points): from 7 s (bands at 117 k-points) to 20 s (bands at 294 k-points) on 4 vCPUs, summing to 59 s.", "BoltzTraP2, band interpolation and Boltzmann transport, 3 runs (4 atoms, 8 bands): from 14 s (117 irreducible k-points) to 23 s (696 irreducible k-points) on 4 vCPUs (AMD EPYC), summing to 52 s.", "Together these used 7.4 vCPU-minutes."]}}